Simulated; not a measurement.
{"formula": "Mg4Cu3", "space_group": "I4/mmm", "property": "electric field gradients and quadrupole couplings", "method": {"name": "r²SCAN", "program": "dft", "known_error": "In our tests on 74 crystals, 83 quadrupole couplings of various elements lay typically 10% from the measured ones, and within 25% four times in five, though small ones can be far off."}, "notes": ["The gradients are for atoms at rest. Vzz is the tensor's principal value of largest size. A coupling is the size of eQVzz/h, for the isotope's tabulated quadrupole moment Q (Stone, IAEA, INDC(NDS)-0833, 2021). A site's number counts its element's sites in the structure's order."], "caution": "Some of these results are doubtful; see the notes after them.", "structure": {"cell": {"a": 3.112, "c": 23.974}, "sites": [["Mg", "4e", 0, 0, 0.1601], ["Mg", "4e", 0, 0, 0.4354], ["Cu", "2a", 0, 0, 0], ["Cu", "4e", 0, 0, 0.2745]], "relaxed_in": "r²SCAN", "starting_structure": "a calculated one from the Alexandria database"}, "values": {"sites": {"Mg1": {"Vzz_1e21_V_per_m2": 0.07, "asymmetry": 0.0, "isotope": "25Mg", "quadrupole_coupling_size_MHz": 0.335, "highest_NQR_line_MHz": 0.1}, "Mg2": {"Vzz_1e21_V_per_m2": 0.31, "asymmetry": 0.0, "isotope": "25Mg", "quadrupole_coupling_size_MHz": 1.47, "highest_NQR_line_MHz": 0.441}, "Cu1": {"Vzz_1e21_V_per_m2": 1.17, "asymmetry": 0.0, "Vzz_axis": "along c", "isotope": "63Cu", "quadrupole_coupling_size_MHz": 6.25, "highest_NQR_line_MHz": 3.12}, "Cu2": {"Vzz_1e21_V_per_m2": 2.05, "asymmetry": 0.0, "Vzz_axis": "along c (towards a neighbouring Mg)", "isotope": "63Cu", "quadrupole_coupling_size_MHz": 10.9, "highest_NQR_line_MHz": 5.46}}}, "ground_state": {"method": "r²SCAN", "program": "dft", "energy_above_hull_meV_per_atom": 68, "magnetic_order": "none"}, "notes_on_the_results": {"notes": ["At Cu1, a coarser mesh of k-points changes the gradient by 7%.", "By Löwdin's projections, Cu1's d orbitals hold 9.87 electrons, and dxy + dx²−y² − (dxz + dyz)/2 − dz² is −0.01, with z along the axis of Vzz; Cu2's d orbitals hold 9.85 electrons, and dxy + dx²−y² − (dxz + dyz)/2 − dz² is 0.00, with z along the axis of Vzz. These counts move charge from anions to cations, so they compare only between sites with like neighbours, and to about 0.03 electron. A positive imbalance makes Vzz more positive, but uneven p orbitals, which aren't counted, often outweigh it.", "At Mg1 and Mg2, a coarser mesh of k-points may change the gradient by up to a quarter, or by 0.04 × 10²¹ V/m² where it is small."]}, "run_times": {"this_property": ["r²SCAN single point with electric field gradients (7 atoms, 3,872 k-points): 22 s on 16 vCPUs (Intel Xeon).", "r²SCAN single point with electric field gradients (7 atoms, 1,600 k-points): 28 s on 4 vCPUs (Intel Xeon).", "r²SCAN single point (7 atoms, 1,024 k-points): 38 s on 4 vCPUs (Intel Xeon).", "Together these used 10 vCPU-minutes."]}}